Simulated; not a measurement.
{"formula": "Rb3NpPu3Te8", "space_group": "R-3m", "property": "Bader charges", "method": {"name": "r²SCAN+rVV10, with Bader's analysis of the density", "program": "our DFT code", "known_error": "In our tests on over 100 crystals, our DFT code's and VASP's mean charges of an element differed by 0.01 e in the median, and by about 0.3 e at most, in perchlorates, where our DFT code's match a calculation with all the electrons."}, "notes": ["Sites are numbered by element in the order of the structure's list, and are given only where an element's atoms differ by 0.05 e or more.", "A Bader charge is not an oxidation state: in a salt it's usually smaller, and in an alloy it also counts how the atoms share the space.", "Our own script averages the atoms' charges, and gives any maximum of the density on a bond between two like atoms of a non-metal or metalloid to those atoms.", "The values leave out spin–orbit coupling.", "The remaining notes are on the crystal's structure and ground state.", "A partly filled 5f shell has several states in r²SCAN, and a calculation can end in one that is up to 0.1 eV per atom above the lowest, with another gap and another ranking of the magnetic orders.", "The ground state's moments on neptunium and plutonium are the spins alone, without the orbital moments that spin–orbit coupling brings. The real moments on neptunium and plutonium, and their order, may be quite different, or they may vanish.", "Spin–orbit coupling, which is left out, splits the 5f bands of neptunium and plutonium, and may change the band gap markedly.", "With moments on an open 5f shell, the gap in r²SCAN+rVV10 was typically one to two thirds of HSE06's in our tests, both without spin–orbit coupling, which may narrow them.", "r²SCAN+rVV10 can choose the wrong magnetic order, or give one to a crystal that really has none."], "structure": {"cell": {"a": 9.094, "c": 25.488}, "sites": [["Rb", "9d", 0.5, 0, 0.5], ["Np", "3a", 0, 0, 0], ["Pu", "9e", 0.5, 0, 0], ["Te", "6c", 0, 0, 0.2655], ["Te", "18h", 0.163, 0.837, 0.0666]], "relaxed_in": "r²SCAN+rVV10", "starting_structure": "a calculated one from the Alexandria database"}, "values": {"mean_charges_e": {"Rb": 0.79, "Np": 1.72, "Pu": 1.62, "Te": -1.12}, "charges_of_unlike_sites_e": {"Te1": -1.19, "Te2": -1.1}, "mean_basin_volumes_Å3": {"Rb": 30.4, "Np": 22.5, "Pu": 23.5, "Te": 50.1}}, "ground_state": {"method": "r²SCAN+rVV10", "program": "our DFT code", "energy_above_hull_meV_per_atom": 37, "magnetic_order": "antiferromagnetic"}, "notes_on_the_results": {"notes": ["The basins leave out 4% of the cell, where the density is under 0.001 electrons per bohr³."]}, "run_times": {"this_property": ["Our DFT code, r²SCAN+rVV10 single point with Bader charges (30 atoms, 32 k-points, spin-polarised): 26 min on 16 vCPUs (Intel Xeon)."]}}